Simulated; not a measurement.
{"formula": "Cu5Au", "space_group": "P4/mmm", "property": "electric field gradients and quadrupole couplings", "method": {"name": "r²SCAN", "program": "dft", "known_error": "These runs use's own PAW data, which differ from the ground state's."}, "notes": ["The gradients are for atoms at rest. Vzz is the tensor's principal value of largest size. A coupling is the size of eQVzz/h, for the isotope's tabulated quadrupole moment Q (Stone, IAEA, INDC(NDS)-0833, 2021). A site's number counts its element's sites in the structure's order.", "Spin–orbit coupling is left out, which can move the gradients at and beside Au. In our tests it moved some heavy elements' by next to nothing, and Bi's in Bi₂Se₃ by over half."], "caution": "Some of these results are doubtful; see the notes after them.", "structure": {"cell": {"a": 2.704, "c": 10.299}, "sites": [["Cu", "1a", 0, 0, 0], ["Cu", "2g", 0, 0, 0.3107], ["Cu", "2h", 0.5, 0.5, 0.1546], ["Au", "1d", 0.5, 0.5, 0.5]], "relaxed_in": "r²SCAN", "starting_structure": "a calculated one from the Alexandria database"}, "values": {"sites": {"Cu1": {"Vzz_1e21_V_per_m2": 0.04, "asymmetry": 0.0, "isotope": "63Cu", "quadrupole_coupling_size_MHz": 0.217, "highest_NQR_line_MHz": 0.108}, "Cu2": {"Vzz_1e21_V_per_m2": -0.72, "asymmetry": 0.0, "isotope": "63Cu", "quadrupole_coupling_size_MHz": 3.81, "highest_NQR_line_MHz": 1.91}, "Cu3": {"Vzz_1e21_V_per_m2": 0.37, "asymmetry": 0.0, "isotope": "63Cu", "quadrupole_coupling_size_MHz": 1.96, "highest_NQR_line_MHz": 0.982}, "Au": {"Vzz_1e21_V_per_m2": 9.06, "asymmetry": 0.0, "Vzz_axis": "along c", "isotope": "197Au", "quadrupole_coupling_size_MHz": 120, "highest_NQR_line_MHz": 59.9}}}, "ground_state": {"method": "r²SCAN", "program": "dft", "energy_above_hull_meV_per_atom": 40, "magnetic_order": "none"}, "notes_on_the_results": {"notes": ["By Löwdin's projections in the DFT code, Au's d orbitals hold 9.73 electrons, and dxy + dx²−y² − (dxz + dyz)/2 − dz² is −0.02, with z along the axis of Vzz. These counts move charge from anions to cations, so they compare only between sites with like neighbours, and to about 0.03 electron. A positive imbalance makes Vzz more positive, but uneven p orbitals, which aren't counted, often outweigh it.", "The gradient at Au is less sure than the known error says. Those of linear gold(I) were 11 to 38% too small, and those of square-planar gold(III) up to 1.9 mm/s off, most of all where the measured one is near zero.", "At Cu1, Cu2 and Cu3, a coarser mesh of k-points may change the gradient by up to a quarter, or by 0.04 × 10²¹ V/m² where it is small.", "The remaining notes are on the crystal's structure and ground state.", "Another structure of this formula, one from Alexandria in space group Cmmm, lies 31 meV per atom below the crystal."]}, "run_times": {"this_property": ["r²SCAN single point with electric field gradients (6 atoms, 5,292 k-points): 64 s on 4 vCPUs (Intel Xeon).", "r²SCAN single point with electric field gradients on a coarser k-mesh as a check (6 atoms, 2,592 k-points): 31 s on 4 vCPUs (Intel Xeon).", "r²SCAN single point (6 atoms, 1,176 k-points): 38 s on 4 vCPUs (Intel Xeon).", "Together these used 8.9 vCPU-minutes."]}}